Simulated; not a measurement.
{"material": "amorphous Hf₅₄Sc₂₅La₂₁ oxide", "nominal_atomic_percent": {"Hf": 19.49, "La": 7.58, "O": 63.9, "Sc": 9.03}, "how_its_cells_were_made": "The learned potential PET-MAD-S 1.6 cooled 6 melts of about 97 atoms (starting temperature 4200 to 4400 K) at 91 to 280 K/ps, with its pressure corrected to DFT's, to 45% of their starting temperature, and then to 300 K in a few ps. VASP, in r²SCAN+rVV10 without spin, then relaxed each glass's atoms and volume at 0 K. Springs kept the hot anions from pairing. So fast a quench leaves more disorder than a real glass has, and the composition may really crystallise or unmix.", "cell": "Number 1 of 6. One cell's values scatter about the glass's.", "atoms_in_the_cell": {"Hf": 19, "La": 7, "O": 62, "Sc": 9}, "structure": {"method": "A learned potential's quench, last relaxed in r²SCAN+rVV10 by our DFT code.", "cubic_cell_side_angstrom": 10.831, "positions_angstrom": {"Hf": [[6.24, 2.4, 1.13], [2.61, 2.94, 0.0], [8.14, 7.79, 8.24], [1.06, 7.41, 2.92], [0.94, 10.67, 0.26], [4.55, 7.18, 8.44], [8.24, 3.53, 7.67], [9.6, 6.09, 5.69], [10.41, 4.62, 2.43], [2.23, 8.03, 10.62], [4.08, 8.96, 5.03], [4.48, 5.56, 0.66], [8.75, 0.69, 9.42], [4.06, 6.04, 3.71], [4.79, 3.34, 5.38], [0.86, 1.72, 8.38], [5.38, 2.48, 8.77], [3.31, 0.28, 2.52], [2.25, 0.75, 5.59]], "La": [[9.51, 1.24, 2.1], [2.41, 4.74, 7.29], [7.46, 6.38, 2.76], [1.02, 8.2, 7.55], [0.03, 5.25, 10.11], [5.59, 9.0, 0.95], [9.19, 9.65, 4.99]], "O": [[3.46, 8.48, 7.11], [9.73, 1.68, 7.75], [7.69, 8.12, 1.29], [4.12, 10.75, 6.18], [0.98, 0.58, 2.05], [6.69, 3.88, 6.29], [2.99, 2.13, 1.79], [7.23, 1.7, 8.04], [7.92, 7.05, 4.95], [4.95, 9.76, 3.37], [10.26, 6.61, 1.79], [3.05, 9.87, 1.02], [5.81, 4.83, 4.24], [1.27, 5.45, 3.28], [5.13, 0.45, 8.58], [6.6, 4.03, 9.0], [6.29, 7.75, 7.54], [9.42, 3.92, 6.06], [1.77, 0.11, 7.45], [0.27, 0.32, 5.22], [0.78, 8.72, 1.27], [2.78, 7.6, 4.08], [5.63, 6.61, 10.15], [4.71, 2.33, 10.61], [1.37, 3.52, 9.07], [7.65, 1.52, 0.06], [2.54, 6.74, 8.95], [5.97, 1.76, 5.03], [3.19, 4.57, 4.92], [8.22, 5.84, 7.27], [2.74, 6.74, 1.2], [10.6, 1.35, 10.12], [9.57, 8.12, 6.9], [8.67, 1.54, 4.81], [4.16, 2.82, 7.22], [3.57, 4.51, 10.07], [0.27, 7.52, 9.87], [1.36, 2.53, 6.48], [0.15, 2.92, 3.53], [1.63, 9.58, 9.46], [8.61, 6.83, 9.92], [3.3, 2.03, 4.36], [10.62, 7.67, 4.42], [5.2, 6.92, 2.16], [9.14, 4.1, 9.29], [8.28, 10.38, 2.96], [4.61, 5.63, 7.15], [9.69, 10.22, 0.23], [6.89, 10.06, 5.44], [3.8, 4.53, 2.3], [6.24, 4.48, 1.0], [9.01, 4.92, 3.88], [0.5, 6.01, 6.83], [5.36, 0.77, 1.92], [1.06, 3.88, 1.05], [5.17, 7.27, 4.93], [8.98, 4.5, 1.03], [7.37, 2.37, 2.77], [8.2, 9.74, 8.79], [2.52, 10.15, 4.18], [2.3, 1.17, 9.88], [4.12, 8.75, 9.79]], "Sc": [[2.27, 3.48, 3.18], [6.06, 0.44, 6.67], [6.39, 6.1, 6.11], [10.41, 2.22, 5.42], [6.57, 0.34, 3.65], [3.44, 10.27, 8.48], [9.6, 8.17, 0.5], [7.59, 5.09, 10.36], [7.73, 3.26, 4.57]]}}, "density": {"method": "The volume that VASP's r²SCAN+rVV10 gave after the learned potential's quench.", "known_error": "It was 4% from the measured density (root mean square) in 45 oxide glasses and dense films.", "g_per_cm3": 7.53}, "thermal_conductivity": {"method": "Calculated by the harmonic theory of Allen and Feldman, in r²SCAN+rVV10 without spin, by our plane-wave PAW DFT code. That relaxed the cell's atoms again at its volume, to 0.003 eV/Å, and found its force constants by perturbation theory, at 500 eV and Γ. They were interpolated to 4×4×4 wavevectors, with the long-ranged forces of the Born charges. A mode's diffusivity sums its couplings to the others by the heat flux, and we gave that sum's delta function a Gaussian's standard deviation of 1.1 meV, which is four spacings of the lower half of the modes. The modes have Bose–Einstein statistics, and the structure is frozen at every temperature. Anharmonicity, the long free paths of sound waves, any electrons' heat and a film's interfaces are left out.", "known_error": "It usually reads low, and it failed its check on films. For about 55 bulk oxide glasses at room temperature, it gave a median 0.8 of the measured value, and 0.65 to 1.1 for eight in ten. About a quarter of those were measured as diffusivities, which we multiplied by our own heat capacities. For 19 oxide and nitride films the median was 0.8 too, but that range was 0.5 to 1.6, and it predicted the changes between one laboratory's films no better than assuming none. In–Zn and In–Ga–Zn oxides read 0.45 to 0.75, and no oxide of Hf or Zr could be checked. Other temperatures are nearly unchecked, and the cold values can be much lower still, as Si₃N₄'s was at 100 K.", "at_300_k_w_per_m_k": 0.829, "along_x_y_and_z_at_300_k_w_per_m_k": [0.881, 0.805, 0.801], "by_temperature_w_per_m_k": {"100 K": 0.42, "150 K": 0.577, "200 K": 0.692, "250 K": 0.773, "300 K": 0.829, "400 K": 0.898, "500 K": 0.935, "600 K": 0.958}}, "dielectric_response": {"method": "Perturbation theory in r²SCAN+rVV10 by our DFT code, on a shifted 2×2×2 mesh, with the ions' part from the harmonic modes at Γ. One soft mode can dominate that part in a cell.", "known_error": "These weren't themselves checked against measurements. In 356 oxide cells both constants were a median 2% above those of a method in VASP, whose static constant erred by about 25% against measured oxides. That one was 1.6 to 1.8 times too high for five of nine films with much La or Zr, and only 0.4 to 0.6 of the four highest measured constants, those of Nb₂O₅, SrTa₂O₆, LaLuO₃ and a bismuth borate.", "electronic_dielectric_constant": 4.36, "static_dielectric_constant": 21.6, "mean_born_charges_e": {"Hf": 4.87, "La": 4.22, "O": -2.51, "Sc": 3.72}}, "notes_on_the_results": {"remarks": ["1 of the 6 melts showed Bragg peaks at first, and ended amorphous only when cooled again, faster."]}, "run_times": ["r²SCAN+rVV10 relaxation, perturbation theory with a field and Allen–Feldman sums in our DFT code (97 atoms): 724 s on 16 vCPUs (AMD EPYC)."]}